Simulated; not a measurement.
{"formula": "BiAsSe3", "space_group": "P2_1/m", "property": "refractive index and optical absorption", "method": {"name": "r²SCAN with spin–orbit coupling, by independent particles, with the shift that would give HSE06's gap without the coupling, and without excitons, local fields or phonons", "program": "dft", "known_error": "In our tests it missed 15 measured gaps of compounds of Tl, Pb or Bi by 0.4 eV on average, mostly too low, and eight refractive indices were 4% too high."}, "notes": ["Each transition is smeared by 0.1 eV, which limits how well an onset is placed.", "The remaining notes are on the crystal's structure and ground state.", "The ground state's two gaps alone don't show whether spin–orbit coupling has inverted the bands.", "Without spin–orbit coupling, the gap in r²SCAN+rVV10 of a compound of Pb, Bi or Po can be far wider than the real one, as it is in PbTe and Bi₂Te₃.", "With spin–orbit coupling a gap in r²SCAN+rVV10 is usually too narrow, unless the bands are inverted, so it needn't be nearer the real one than the gap without."], "values": {"refractive_index_at_long_wavelengths": 4.63, "electronic_permittivity": 21.5, "refractive_index_at_589_nm": 5.04, "refractive_index_at_589_nm_by_polarisation": {"perpendicular to the bc plane": 4.32, "along b": 5.14, "along c": 5.63}, "birefringence_at_long_wavelengths": 1.346, "birefringence_at_589_nm": 1.316, "abbe_number": null, "onset_of_direct_absorption_at_1_per_μm_eV": 0.8, "onset_above_band_gap_eV": 0.45, "onset_of_direct_absorption_at_10_per_μm_eV": 1.05, "direct_absorption_at_589_nm_per_μm": 47, "efficiency_of_an_ideal_solar_cell_0.5_μm_thick_by_direct_absorption_percent": 5.7}, "structure": {"cell": {"a": 6.305, "b": 3.93, "c": 10.842, "beta": 96.2}, "sites": [["Bi", "2e", 0.1861, 0.25, 0.1335], ["As", "2e", 0.2596, 0.25, 0.4812], ["Se", "2e", 0.577, 0.25, 0.3692], ["Se", "2e", 0.7568, 0.25, 0.055], ["Se", "2e", 0.9303, 0.25, 0.6738]], "relaxed_in": "r²SCAN+rVV10", "starting_structure": "a calculated one from the Alexandria database"}, "ground_state": {"method": "r²SCAN+rVV10", "program": "dft", "energy_above_hull_meV_per_atom": 66, "magnetic_order": "none"}, "notes_on_the_results": {"notes": ["Every transition is moved up by 0.21 eV, which without the coupling would make the least direct gap 1.10 eV, as in HSE06. The coupling narrows r²SCAN's least direct gap by 0.30 eV, to 0.60 eV, which the shift makes 0.80 eV. It narrows r²SCAN's band gap by 0.38 eV, and the same change turns the 0.74 eV in HSE06 into 0.35 eV.", "The polarisations' onsets lie close together: their spread, from where one reaches 1 per μm to where all do, is 0.01 eV.", "Up to 8 eV, the mean ε₂, smoothed, has a peak of 24 at 2.3 eV.", "Light of 589 nm lies above the direct gap, so the index there is the real part of a complex one, which we haven't tested and which can change fast with the wavelength. The mean index doesn't rise from 656 nm to 486, where it is 5.04 and 4.20, so it has no Abbe number.", "Sunlight (AM1.5G) offers 67.6 mA/cm² above the band gap of 0.35 eV, of which a film 500 nm thick on a mirror, with no reflection at its front, absorbs 54.1 by direct transitions. With only the radiative loss of a perfect absorber with that gap, a film's efficiency would be 5.7%.", "Without the coupling, by the same functional and shift, absorption would reach 1 per μm at 1.16 eV, which is 0.42 eV above its band gap of 0.74 eV; the spread between polarisations would be 0.14 eV; at 589 nm the absorption would be 45 per μm and the index 5.20; a film's efficiency would be 17.5%."]}, "run_times": {"this_property": ["r²SCAN single point, 2 runs (10 atoms): 9 s (36 k-points) and 19 s (150 k-points) on 4 vCPUs (AMD EPYC).", "r²SCAN single point with band energies (10 atoms, 80 k-points, bands at 144 k-points): 12 s on 16 vCPUs (AMD EPYC).", "r²SCAN single point with band energies (10 atoms, 80 k-points, bands at 42 k-points): 21 s on 4 vCPUs (AMD EPYC).", "HSE06 single point with band energies (10 atoms, 70 k-points, bands at 7 k-points): 53 s on 16 vCPUs (AMD EPYC).", "r²SCAN+SOC single point with band energies (10 atoms, 60 k-points, with a search for the band edges over many further k-points): 19 s on 16 vCPUs (AMD EPYC).", "r²SCAN+SOC ground state and band symmetries (10 atoms, 128 k-points): 1.8 min on 16 vCPUs (AMD EPYC).", "r²SCAN+SOC single point with independent-particle optics (10 atoms, 150 k-points, 1,200-point k-mesh for the optics, 98 empty bands): 58 min on 16 vCPUs (AMD EPYC).", "r²SCAN single point with independent-particle optics (10 atoms, 150 k-points, 1,200-point k-mesh for the optics, 49 empty bands): 2.1 min on 16 vCPUs (AMD EPYC).", "r²SCAN single point with independent-particle optics (10 atoms, 140 k-points, 49 empty bands): 18 min on 4 vCPUs (AMD EPYC).", "Together these used 18 vCPU-hours."]}}